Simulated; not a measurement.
{"formula": "Sr2CuPtO6", "space_group": "P2_1/c", "property": "band gap", "method": {"name": "HSE06, without phonons or spin–orbit coupling", "program": "dft", "known_error": "In our tests on 44 magnetic insulators of 3d metals, HSE06 missed the measured gap, mostly an edge of absorption, by 0.7 eV on average, and was usually too wide."}, "notes": ["The least direct gap is taken within one spin.", "HSE06's band edges were sought on its k-mesh, at points where the ground state's bands lie at or near their edges, and where its own levels pointed to a narrower gap. So a place that symmetry doesn't fix is usually taken from those bands, and is only rough.", "HSE06 with spin–orbit coupling isn't set up here for magnets.", "Spin–orbit coupling, which is left out, may change this gap.", "Coordinates of k are in the reciprocal axes of the conventional cell.", "The remaining notes are on the crystal's structure and ground state.", "Without a U, r²SCAN can turn an insulating oxide or halide with moments into a metal.", "The magnetic orders were compared without spin–orbit coupling, which is strong on Pt, and can change which is lowest.", "r²SCAN can give a metal moments that are too large, or that the real one lacks, and can choose the wrong order."], "caution": "Some of these results are doubtful; see the notes after them.", "values": {"band_gap_eV": 0.34, "gap_type": "indirect", "valence_top_at": "near k = (0.5, 0.2, −0.79)", "conduction_bottom_at": "zone-boundary point k = (0.5, 0.5, −0.5)", "least_direct_gap_eV": 0.48, "least_direct_gap_at": "near k = (0.38, 0.34, −0.34)", "band_gap_with_spin_orbit_eV": null, "sizes_of_the_largest_moments_within_atomic_spheres_μB": {"Cu": 1.0, "Pt": 0.43, "O": 0.26}}, "structure": {"cell": {"a": 5.582, "b": 5.536, "c": 9.637, "beta": 125.41}, "sites": [["Sr", "4e", 0.2535, 0.0293, 0.7494], ["Cu", "2a", 0, 0, 0], ["Pt", "2d", 0.5, 0, 0.5], ["O", "4e", 0.1891, 0.0048, 0.2519], ["O", "4e", 0.2538, 0.7154, 0.0338], ["O", "4e", 0.3187, 0.2178, 0.0314]], "relaxed_in": "r²SCAN", "starting_structure": "a calculated one from the Alexandria database"}, "ground_state": {"method": "r²SCAN", "program": "dft", "energy_above_hull_meV_per_atom": 59, "band_gap_eV": 0.0, "band_gap_with_spin_orbit_eV": 0.0, "magnetic_order": "ferromagnetic"}, "notes_on_the_results": {"notes": ["Both edges belong to the minority spin.", "HSE06 can hold up moments and open a false gap in a compound of a 4d or 5d metal that is really a metal, as many ruthenates and molybdates are."]}, "run_times": {"this_property": ["HSE06 single point with band energies, 5 runs (20 atoms, 75 k-points, spin-polarised): from 2.1 min (bands at 17 k-points) to 3.0 min (bands at 21 k-points) on 16 vCPUs, summing to 12 min.", "PBEsol+U single point, 7 runs (20 atoms, 12 k-points, spin-polarised): 7 to 9 s each on 4 vCPUs (AMD EPYC), summing to 54 s.", "PBEsol+U search for the lowest filling of the orbitals (20 atoms, 12 k-points, spin-polarised, light settings): 19 s on 4 vCPUs (AMD EPYC).", "Together these used 3.4 vCPU-hours."]}}